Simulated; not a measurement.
{"formula": "SrCa(O2)2", "space_group": "C2/m", "property": "surface energy and band edges", "of": {"face": "(1 0 0)", "termination": "O, with O at 0.14 Å and SrCa at 0.68 Å beneath it as cut"}, "method": {"name": "r²SCAN on a slab, with HSE06 for the band edges that are marked so", "program": "dft", "known_error": "In our tests on ten faces, ionisation energies were on average 0.4 eV off in HSE06 and 0.8 in r²SCAN, and up to 1.1 and 1.7 too low (MgO), and seven faces' affinities 0.3 and 0.4 eV off on average, and up to 0.9 and 1.2; the surface energy is untested."}, "notes": ["The cut breaks 7.5 Ca–O (2.41 Å) and 7.5 Sr–O (2.57 Å) bonds per nm², for the two new faces together.", "The slab is bare and stoichiometric. A learned potential (PET-OMat) chose its cut and starting positions, from which r²SCAN relaxed it, with its middle held. A reconstruction may have been missed.", "The remaining notes are on the crystal's structure and ground state.", "The gap in r²SCAN is typically 20 to 30% too narrow, by our tests."], "values": {"surface_energy_J_per_m2": 0.47, "ionisation_energy_eV": 4.71, "electron_affinity_eV": 1.79, "ionisation_energy_hse06_eV": 5.51, "electron_affinity_hse06_eV": 1.11, "gap_at_face_eV": 2.93, "tensile_surface_stress_averaged_over_directions_N_per_m": 1.6, "outer_atoms_move_out_from_slab_middle_A": {"O": 0.01}}, "structure": {"cell": {"a": 6.164, "b": 4.777, "c": 5.591, "beta": 92.58}, "sites": [["Sr", "2a", 0, 0, 0], ["Ca", "2d", 0, 0.5, 0.5], ["O", "4i", 0.1102, 0, 0.452], ["O", "4i", 0.4127, 0, 0.0882]], "relaxed_in": "r²SCAN", "starting_structure": "a calculated one from the Open Quantum Materials Database", "slab": {"atoms": 42, "thickness_A": 21.6, "surface_cell": {"a": 4.78, "b": 5.59, "gamma": 90.0}}}, "ground_state": {"method": "r²SCAN", "program": "dft", "energy_above_hull_meV_per_atom": 37, "magnetic_order": "none"}, "notes_on_the_results": {"notes": ["The remaining notes are on the crystal's structure and ground state.", "Another structure of this formula, one from OQMD in space group C2, lies 19 meV per atom below the crystal."]}, "run_times": {"this_property": ["The learned potential PET-OMat, first guess at the structure, which DFT may not use (6 atoms): 7 s on 4 vCPUs (Intel Xeon).", "The learned potential PET-OMat, screening and relaxations of candidate slabs, 3 runs (at most 128 atoms): from 46 s (1 face) to 6.3 min (14 faces) on 16 vCPUs (AMD EPYC), summing to 8.8 min.", "r²SCAN relaxation in a fixed cell, 6 runs (cell with vacuum): from 14 s (30 atoms, 12 k-points, 5 steps) to 32 s (42 atoms, 16 k-points, 5 steps) on 16 vCPUs (AMD EPYC), summing to 1.9 min.", "r²SCAN single point, 11 runs: from 6 s (6 atoms, 180 k-points) to 50 s (30 atoms, 15 k-points, cell with vacuum) on 4 vCPUs (AMD EPYC), summing to 4.2 min.", "r²SCAN single point, 3 runs (42 atoms, cell with vacuum): from 17 s (20 k-points) to 25 s (15 k-points) on 16 vCPUs (AMD EPYC), summing to 64 s.", "r²SCAN single point with band energies, 3 runs (cell with vacuum): from 24 s (24 atoms, 36 k-points, bands at 34 k-points) to 64 s (42 atoms, 15 k-points, bands at 26 k-points) on 16 vCPUs (AMD EPYC), summing to 2.0 min.", "r²SCAN single point with band energies (6 atoms, 108 k-points, bands at 1 k-point): 4 s on 4 vCPUs (AMD EPYC).", "HSE06 single point with band energies (6 atoms, 108 k-points, bands at 3 k-points): 8 s on 16 vCPUs (AMD EPYC).", "HSE06 single point, 3 runs (cell with vacuum): from 16 s (18 atoms, 16 k-points) to 34 s (30 atoms, 9 k-points) on 16 vCPUs (AMD EPYC), summing to 75 s.", "Together these used 4.3 vCPU-hours.", "These runs were for 3 cuts of its faces together."]}}